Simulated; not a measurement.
{"formula": "PrRu4P12", "space_group": "Im-3", "property": "Mössbauer parameters", "of": {"nucleus": "99Ru"}, "method": {"name": "r²SCAN", "program": "our DFT code", "known_error": "In our tests its isomer shifts missed 11 measured ones by 0.06 mm/s on average, of a range of 1.9."}, "notes": ["The parameters are for atoms at rest. Velocities are for the γ ray of 89.4 keV. The coupling is eQVzz, for the excited level's tabulated quadrupole moment Q of +231 mb (Stone, IAEA, INDC(NDS)-0833, 2021).", "The isomer shift is against Ru metal, from the density at the nucleus by a straight line that is fitted to the measured shifts of 11 sites. Four of those are complex ions, which we calculated in salts of our own choice. We haven't compared this nucleus's calculated couplings with measured ones. Any hyperfine field from the 4f moments of Pr is left out.", "The remaining notes are on the crystal's structure and ground state.", "Pr is calculated as trivalent, with its 4f electrons held in the core, so their moment and levels are left out. Its PAW file is pslibrary's, regenerated with an added f projector that was set by agreement with VASP."], "structure": {"cell": {"a": 8.079}, "sites": [["Pr", "2a", 0, 0, 0], ["Ru", "8c", 0.25, 0.25, 0.25], ["P", "24g", 0, 0.1436, 0.3581]], "relaxed_in": "r²SCAN", "starting_structure": "a calculated one from the Materials Project"}, "values": {"sites": {"Ru": {"isomer_shift_mm_per_s": -0.21, "quadrupole_coupling_mm_per_s": 0.59, "Vzz_1e21_V_per_m2": 7.58, "asymmetry": 0, "Vzz_axis": "along ⟨111⟩"}}}, "ground_state": {"method": "r²SCAN", "program": "our DFT code", "energy_above_hull_meV_per_atom": 12, "magnetic_order_without_4f_moments": "none"}, "notes_on_the_results": {"notes": ["By Löwdin's projections, Ru's d orbitals hold 7.47 electrons, and dxy + dx²−y² − (dxz + dyz)/2 − dz² is −0.05, with z along the axis of Vzz. These counts move charge from anions to cations, so they compare only between sites with like neighbours, and to about 0.03 electron. A positive imbalance makes Vzz more positive, but uneven p orbitals, which aren't counted, often outweigh it."]}, "run_times": {"this_property": ["Our DFT code, r²SCAN single point with electric field gradients (17 atoms, 9×9×9 k-mesh): 8 s on 16 vCPUs (AMD EPYC).", "Our DFT code, r²SCAN single point with electric field gradients (17 atoms, 7×7×7 k-mesh): 15 s on 4 vCPUs (AMD EPYC).", "Our DFT code, r²SCAN single point (17 atoms, 7×7×7 k-mesh): 19 s on 4 vCPUs (AMD EPYC).", "Together these used 4.4 vCPU-minutes."]}}